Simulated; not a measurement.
{"formula": "Sr2NiOsO6", "space_group": "R-3", "property": "magnetic ground state among collinear orders", "method": {"name": "r²SCAN+U (U = 2.4 eV on Ni)", "program": "dft", "known_error": "On oxides and halides with a U in our tests, it told rightly whether a magnet has a net moment or is an antiferromagnet in 158 of 184, missed measured ordered moments by 0.3 μB on average, and gave an order to 10 of 11 that really have none. Its competing phases and elements may have used any of our builds. Put on one zero, their energies agreed within 0.13 meV per atom in nine of ten, but about one magnetic run in fifty ended in another state."}, "notes": ["The moments are spins alone, and a site's is that within a sphere whose radius is about 0.4 of its atom's shortest bond. That holds only a third to three quarters of a 4d or 5d ion's spin.", "The values with spin–orbit coupling rest on a further run, with no atom moved and the spins started along c. All the others leave it out.", "The polarisation is averaged over about 0.1 eV.", "The magnetic orders were compared without spin–orbit coupling, which is strong on Os, and can change which is lowest."], "caution": "Some of these results are doubtful; see the notes after them.", "values": {"magnetic_order": "ferromagnetic", "kind_of_order_is_decided_in_this_method": false, "net_moment_μB_per_formula_unit": 4.0, "magnetisation_T": 0.38, "site_moments_μB": {"Ni": 1.74, "Os": 0.92, "O": 0.11}, "spin_polarisation_at_fermi_level_percent": 100, "whole_band_gap_of_the_insulating_spin_eV": 2.2, "with_spin_orbit": {"sizes_of_spin_moments_μB": {"Ni": 1.74, "Os": 0.88}, "net_spin_moment_μB_per_formula_unit": 3.91}, "without_it_on_the_same_k_points": {"sizes_of_spin_moments_μB": {"Ni": 1.74, "Os": 0.92}, "net_spin_moment_μB_per_formula_unit": 4.0}, "list_of_orders": [{"order": "parallel spins", "energy_meV_per_magnetic_atom": 0}, {"order": "spins opposed in half of the Ni–Os pairs at 3.93 Å, all of the Ni–Ni pairs at 5.54 Å and none of the Os–Os pairs at 5.54 Å", "energy_meV_per_magnetic_atom": 6.4}, {"order": "spins opposed in 1/6 of the Ni–Os pairs at 3.93 Å, 1/3 of the Ni–Ni pairs at 5.54 Å and 1/3 of the Os–Os pairs at 5.54 Å", "energy_meV_per_magnetic_atom": 15.1}, {"order": "Ni opposed to Os (spins opposed in all of the Ni–Os pairs at 3.93 Å, none of the Ni–Ni pairs at 5.54 Å and none of the Os–Os pairs at 5.54 Å)", "energy_meV_per_magnetic_atom": 34}]}, "structure": {"cell": {"a": 5.581, "c": 13.524}, "sites": [["Sr", "6c", 0, 0, 0.2497], ["Ni", "3a", 0, 0, 0], ["Os", "3b", 0, 0, 0.5], ["O", "18f", 0.0112, 0.4674, 0.2478]], "relaxed_in": "r²SCAN+U (U = 2.4 eV on Ni)", "starting_structure": "a calculated one from the Alexandria database"}, "ground_state": {"method": "r²SCAN+U", "program": "dft", "energy_above_hull_meV_per_atom": 0}, "notes_on_the_results": {"notes": ["By their coarse meshes of k-points, the list's energies can be several meV off.", "The magnetic order is undecided, since the lowest states are too close to rank with confidence. One of them has a net moment of 2.0 μB per formula unit, and the values are for another. The pairs that O bridges at over 140° are Ni–O–Os at 3.93 Å (168°).", "This is the lowest state found from 13 collinear starts. The list's distances and energies, per Ni or Os atom, are from rougher runs with fewer k-points, on the structure relaxed from parallel spins. With the two compared states relaxed and with the full k-points, the best other state lies 3.9 meV per Ni or Os atom higher. The best other state turns over less often than the simplest orders do, as with two layers up and two down, or unevenly, as with one spin in four. Against parallel spins, the lowest of the simplest lies at +19.9 meV per Ni or Os atom with the full k-points. The list leaves out further states, from +29 up.", "The Os ions lie on a symmetry axis and, by a rough count from the net moment, may have their d level partly filled. Uniform strains that split it led to no clearly lower state, but no run started from a Jahn–Teller distortion that alternates from ion to ion. So r²SCAN+U could have missed a gap that needs such a distortion, or an order of the orbitals or charges.", "The electrons with a U may settle in several states, and this is the lowest that a search found in this cell.", "It is a half-metal, with its gap in the minority spin.", "The crystal comes out as a metal with its U, which suits insulators: a U favours moments, and an order of charges or orbitals that would open a gap can be missed."]}}